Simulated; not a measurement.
{"formula": "Cu2Sb", "space_group": "P4/nmm", "property": "Mössbauer parameters", "of": {"nucleus": "121Sb"}, "method": {"name": "r²SCAN", "program": "dft", "known_error": "In our tests its isomer shifts missed 16 measured ones by 0.5 mm/s on average, and its quadrupole couplings missed 83 measured ones of various elements, three of them Sb's, by 10% in the median."}, "notes": ["The parameters are for atoms at rest. Velocities are for the γ ray of 37.13 keV. The coupling is eQVzz, for the ground level's tabulated quadrupole moment Q of −543 mb (Stone, IAEA, INDC(NDS)-0833, 2021).", "The isomer shift is against InSb, from the density at the nucleus by a straight line that is fitted to the measured shifts of 16 sites. In our tests that line put InSb itself at +0.47 mm/s, and not at zero. How well it ranks similar crystals hasn't been tested.", "Spin–orbit coupling is left out, which can move the gradients at and beside Sb. In our tests it moved some heavy elements' by next to nothing, and Bi's in Bi₂Se₃ by over half."], "values": {"sites": {"Sb": {"isomer_shift_mm_per_s": -0.34, "quadrupole_coupling_mm_per_s": 3.58, "Vzz_1e21_V_per_m2": -8.17, "asymmetry": 0, "Vzz_axis": "along c (towards a neighbouring Cu)"}}}, "structure": {"origin_choice": 2, "cell": {"a": 3.999, "c": 6.057}, "sites": [["Cu", "2a", 0.75, 0.25, 0], ["Cu", "2c", 0.25, 0.25, 0.2654], ["Sb", "2c", 0.25, 0.25, 0.7016]], "relaxed_in": "r²SCAN", "starting_structure": "a measured one from the Crystallography Open Database"}, "ground_state": {"method": "r²SCAN", "program": "dft", "energy_above_hull_meV_per_atom": 31, "magnetic_order": "none"}, "notes_on_the_results": {"notes": ["By Löwdin's projections, Sb's valence shell holds 1.77 s and 3.83 p electrons, of which the p orbital along the axis of Vzz holds 1.34 electrons, and the two across it 1.25 each on average. These counts move charge from anions to cations, so they compare only between sites with like neighbours, and to about 0.03 electron. In our tests an imbalance of under 0.2 electron followed the gradient poorly. In a few test crystals an s electron was worth about −19 mm/s of shift, and a p electron +1."]}, "run_times": {"this_property": ["r²SCAN single point with electric field gradients (6 atoms, 4,046 k-points): 11 s on 16 vCPUs (Intel Xeon).", "r²SCAN single point with electric field gradients (6 atoms, 1,792 k-points): 28 s on 4 vCPUs (AMD EPYC).", "r²SCAN single point (6 atoms, 968 k-points): 26 s on 4 vCPUs (AMD EPYC).", "Together these used 6.5 vCPU-minutes."]}}